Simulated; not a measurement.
{"formula": "Li5Ni3Ti2O10", "space_group": "P-1", "property": "orbital make-up of the electronic states", "method": {"name": "r²SCAN+U (U = 2.4 eV on Ni and 1.4 eV on Ti), with Löwdin's projections of the states", "program": "our DFT code", "known_error": "In our tests on eleven compounds of Cr to Ni, VASP's U, which acts on other orbitals than our DFT code's, gave the d states 1 to 9 points more of the valence edge, in one made the lowest empty state another band's, and moved the d states' centre up by up to 0.4 eV and the anion's p down by up to 0.6 in the five where those were compared, while another choice of orbitals often changes a share by 10 to 60% of itself."}, "notes": ["Our DFT code projects the states on free atoms' orbitals, made orthogonal by Löwdin's method, and our own script averages over energy, so counts and shares are approximate.", "A shell's centre is the mean energy of the middle 80% of its filled states, over all its element's atoms, and its marks are the means around their 10% and 90% points. Its count includes its share of the bonds, so a formally empty shell has one too.", "What a shell has below the lowest energy that is counted, as in the 2s bands of N, O and F, is left out, so its count can be short.", "Energies are from the valence-band top, and states are counted down to −12 eV. A shell may have gaps between its marks, so its centre is a mean and needn't be a level. Weight in a distant band can pull a mark far out, and the centre too.", "The U lowers the filled states of the shell that it acts on and raises the empty ones, so these figures depend on its size.", "The shares of the highest filled and the lowest empty state are means over any states that are degenerate with them. Those within 0.3 eV can differ, since a flatter band nearby can outweigh that state.", "The rest of the states lies in shells that aren't named, such as most elements' outer s, or in no orbital, as between the atoms. Most metals' empty p shells aren't projected on, so their neighbours' counts and shares take in part of that weight.", "The remaining notes are on the crystal's structure and ground state.", "In our tests on oxides of divalent Mn or Ni, the gap in r²SCAN with a U was mostly too narrow, by up to 1.8 eV.", "r²SCAN+U can choose the wrong magnetic order, or give one to a crystal that really has none."], "caution": "The crystal's structure or ground state is in some doubt; see the notes after the results.", "values": {"filled_shells": {"Ni 3d": {"electrons_per_atom": 8.2, "centre_eV": -3.03, "lower_mark_eV": -5.5, "upper_mark_eV": -1.0}, "Ti 3d": {"electrons_per_atom": 1.9, "centre_eV": -3.72, "lower_mark_eV": -5.3, "upper_mark_eV": -1.9}, "O 2p": {"electrons_per_atom": 5.1, "centre_eV": -2.92, "lower_mark_eV": -5.2, "upper_mark_eV": -0.9}}, "shares_within_0.3_eV_of_the_valence_band_top_percent": {"O 2p": 72, "Ni 3d": 25, "Ti 3d": 1, "the rest": 2}, "shares_within_0.3_eV_of_the_conduction_band_bottom_percent": {"O 2p": 61, "Ni 3d": 34, "Ti 3d": 1, "the rest": 4}, "shares_of_the_highest_filled_state_percent": {"O 2p": 73, "Ni 3d": 24, "Ti 3d": 1, "the rest": 2}, "shares_of_the_lowest_empty_state_percent": {"O 2p": 58, "Ni 3d": 35, "Ti 3d": 2, "the rest": 5}, "other_spins_edge_below_the_valence_band_top_eV": 0.63, "other_spins_edge_above_the_conduction_band_bottom_eV": 1.87, "top_and_bottom_have_opposite_spins": false}, "structure": {"cell": {"a": 5.053, "b": 5.087, "c": 7.659, "alpha": 108.74, "beta": 101.26, "gamma": 100.74}, "sites": [["Li", "1a", 0, 0, 0], ["Li", "2i", 0.092, 0.1964, 0.7049], ["Li", "2i", 0.2787, 0.5984, 0.1034], ["Ni", "1f", 0.5, 0, 0.5], ["Ni", "2i", 0.1969, 0.3936, 0.3994], ["Ti", "2i", 0.3946, 0.7828, 0.8068], ["O", "2i", 0.063, 0.6091, 0.8424], ["O", "2i", 0.1764, 0.8047, 0.5581], ["O", "2i", 0.279, 0.0127, 0.2709], ["O", "2i", 0.3637, 0.1767, 0.9583], ["O", "2i", 0.4512, 0.4166, 0.6554]], "relaxed_in": "r²SCAN+U (U = 2.4 eV on Ni and 1.4 eV on Ti)", "starting_structure": "a calculated one from the Materials Project"}, "ground_state": {"method": "r²SCAN+U", "program": "our DFT code", "energy_above_hull_meV_per_atom": 18, "magnetic_order": "ferromagnetic", "kind_of_order_is_decided_in_this_method": false}, "notes_on_the_results": {"notes": ["The remaining notes are on the crystal's structure and ground state.", "The magnetic order is undecided, since the lowest states are too close to rank with confidence.", "The gap depends on the order: in r²SCAN+U and on the same k-points, another state, with opposed spins and no net moment, has a gap that is 0.17 eV wider.", "The electrons with a U may settle in several states, and this is the lowest that a search found in this cell."]}, "run_times": {"this_property": ["Our DFT code, r²SCAN+U single point with density of states (20 atoms, 210 k-points, 1,152-point k-mesh for the density of states, spin-polarised): 5.5 min on 16 vCPUs (Intel Xeon)."]}}